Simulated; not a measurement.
{"formula": "Na3Ca3AlAs4", "space_group": "P6_3mc", "property": "Bader charges", "method": {"name": "r²SCAN+rVV10, with Bader's analysis of the density", "program": "our DFT code", "known_error": "In our tests on over 100 crystals, our DFT code's and VASP's mean charges of an element differed by 0.01 e in the median, and by about 0.3 e at most, in perchlorates, where our DFT code's match a calculation with all the electrons."}, "notes": ["A Bader charge is not an oxidation state: in a salt it's usually smaller, and in an alloy it also counts how the atoms share the space.", "Our own script averages the atoms' charges, and gives any maximum of the density on a bond between two like atoms of a non-metal or metalloid to those atoms.", "The remaining notes are on the crystal's structure and ground state.", "The gap in r²SCAN+rVV10 is typically 20 to 30% too narrow, by our tests."], "values": {"mean_charges_e": {"Na": 0.81, "Ca": 1.41, "Al": 1.99, "As": -2.16}, "mean_basin_volumes_Å3": {"Na": 10.8, "Ca": 15.0, "Al": 7.0, "As": 46.6}}, "structure": {"cell": {"a": 9.355, "c": 7.165}, "sites": [["Na", "6c", 0.1364, 0.8636, 0], ["Ca", "6c", 0.4752, 0.5248, 0.3289], ["Al", "2b", "1/3", "2/3", 0.7067], ["As", "2b", "1/3", "2/3", 0.0563], ["As", "6c", 0.1899, 0.8101, 0.6005]], "relaxed_in": "r²SCAN+rVV10", "starting_structure": "a measured one from the Crystallography Open Database"}, "ground_state": {"method": "r²SCAN+rVV10", "program": "our DFT code", "energy_above_hull_meV_per_atom": 0, "magnetic_order": "none"}, "run_times": {"this_property": ["Our DFT code, r²SCAN+rVV10 single point with Bader charges (22 atoms, 96 k-points): 22 s on 16 vCPUs (AMD EPYC)."]}}